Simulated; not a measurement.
{"formula": "Na2CdSnSe2S2", "space_group": "C2", "property": "band gap", "method": {"name": "HSE06, without phonons or spin–orbit coupling, but for the values that name the coupling", "program": "dft", "known_error": "In our tests on 150 semiconductors to which it gave 1 to 4 eV, HSE06 missed the measured gap by 0.3 eV on average, and was up to about 1 eV too narrow in ionic ones."}, "notes": ["The change that spin–orbit coupling makes to the gap is from HSE06 made self-consistent with it.", "Coordinates of k are in the reciprocal axes of the conventional cell."], "caution": "The crystal's structure or ground state is in some doubt; see the notes after the results.", "structure": {"cell": {"a": 8.582, "b": 8.531, "c": 6.788, "beta": 128.41}, "sites": [["Na", "2a", 0, 0, 0], ["Na", "2b", 0, 0.2027, 0.5], ["Cd", "2a", 0, 0.458, 0], ["Sn", "2b", 0, 0.6536, 0.5], ["Se", "4c", 0.2189, 0.7623, 0.9426], ["S", "4c", 0.2161, 0.4888, 0.4759]], "relaxed_in": "r²SCAN+rVV10", "starting_structure": "a calculated one from the Open Quantum Materials Database"}, "values": {"band_gap_eV": 2.4, "gap_type": "indirect", "valence_top_at": "zone-boundary point k = (0, 1, 0)", "conduction_bottom_at": "Γ", "least_direct_gap_eV": 2.46, "least_direct_gap_at": "Γ", "band_gap_with_spin_orbit_eV": 2.38, "gap_type_with_spin_orbit": "indirect, but nearly direct", "least_direct_gap_with_spin_orbit_eV": 2.39}, "ground_state": {"method": "r²SCAN+rVV10", "program": "dft", "energy_above_hull_meV_per_atom": 36, "band_gap_eV": 1.87, "band_gap_with_spin_orbit_eV": 1.85, "magnetic_order": "none"}, "notes_on_the_results": {"notes": ["The remaining notes are on the crystal's structure and ground state.", "The crystal's relaxation moved far from the starting structure."]}, "run_times": {"this_property": ["HSE06 single point with band energies (8 atoms, 60 k-points, bands at 4 k-points): 14 s on 16 vCPUs (AMD EPYC).", "HSE06 single point (8 atoms, 16 k-points): 6 s on 16 vCPUs (AMD EPYC).", "HSE06+SOC single point (8 atoms, 16 k-points): 29 s on 16 vCPUs (AMD EPYC).", "Together these used 13 vCPU-minutes."]}}